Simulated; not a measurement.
{"series": "Core levels after a step on bare Cu(111): AlMe₃ monomer loses one Me after another, the first as it arrives from the gas", "what_changes": "the number of ligands already lost", "about": "These values are gathered from the members' own records, and the series may have further members that aren't given here. A pair of members is compared in the methods that have both. The methods disagree on it if two put it in opposite orders, each by more than any stated margin, and it's otherwise too close to tell if one is within that margin. Signs are counted likewise. A percentage is null where the mean size is within the margin. Agreement between methods doesn't show that they're right.", "quantities": [{"quantity": "Al 2p3/2 binding energy from the Fermi level, in eV", "methods_and_checks": ["Plane-wave PAW DFT in VASP 6.6.1, as the difference of total energies with and without a core hole, corrected on a surface for the hole's periodic images. Each functional takes the same structure, which r²SCAN+rVV10 in our DFT code relaxed, mostly from a learned potential's proposal. Each element's binding energies are tied to one measured line, so the functionals' agreement on their size shows little, and it's their changes between members that test them. The runs have a frozen core, and on our test molecules r²SCAN's 2p shifts of Al, Si, P and S were on average 6 to 7% larger than all-electron PySCF's, by up to 0.6 eV, and some metals' were off by as large a share or more. A small shift whose initial- and final-state parts nearly cancel can be off by a larger one. A member with unlike atoms of an element gives the sort that its note names. Unless the quantity names an element, that atom can be of another element from one member to the next, as the one that binds comes first. Outside metals each face has its own zero, its vacuum level, so a change of binding energy between faces includes that of their potentials, and spectra wouldn't show it as it stands. Members can differ in their site and coverage, and their own records have the known errors."], "members": [{"member": "0", "note": "2p3/2 of Al in C2H6Al, bonded to 2 C, and to 3 Cu of the surface; its sort is unchecked against measurements", "r²SCAN": 72.34, "RPBE": 72.41, "PBEsol": 72.41}, {"member": "1", "note": "2p3/2 of Al in CH3Al, bonded to C, and to 3 Cu of the surface; its sort is unchecked against measurements", "r²SCAN": 72.67, "RPBE": 72.73, "PBEsol": 72.79}], "agreement": {"margin": 0.1, "all methods": {"on_each_member's_sign": {"agree": 2, "disagree": 0}, "on_each_pair's_order": {"agree": 1, "disagree": 0}}, "RPBE against r²SCAN": {"on_each_member's_sign": {"agree": 2, "disagree": 0}, "on_each_pair's_order": {"agree": 1, "disagree": 0}, "mean_difference": 0.065, "mean_absolute_difference_as_percent_of_the_mean_size": 0.1, "mean_absolute_difference_in_changes_between_members_as_percent_of_their_mean_size": 3.0}, "PBEsol against r²SCAN": {"on_each_member's_sign": {"agree": 2, "disagree": 0}, "on_each_pair's_order": {"agree": 1, "disagree": 0}, "mean_difference": 0.095, "mean_absolute_difference_as_percent_of_the_mean_size": 0.1, "mean_absolute_difference_in_changes_between_members_as_percent_of_their_mean_size": 15.2}}}, {"quantity": "C 1s binding energy from the Fermi level, in eV", "methods_and_checks": ["Plane-wave PAW DFT in VASP 6.6.1, as the difference of total energies with and without a core hole, corrected on a surface for the hole's periodic images. Each functional takes the same structure, which r²SCAN+rVV10 in our DFT code relaxed, mostly from a learned potential's proposal. Each element's binding energies are tied to one measured line, so the functionals' agreement on their size shows little, and it's their changes between members that test them. The runs have a frozen core, and on our test molecules r²SCAN's 2p shifts of Al, Si, P and S were on average 6 to 7% larger than all-electron PySCF's, by up to 0.6 eV, and some metals' were off by as large a share or more. A small shift whose initial- and final-state parts nearly cancel can be off by a larger one. A member with unlike atoms of an element gives the sort that its note names. Unless the quantity names an element, that atom can be of another element from one member to the next, as the one that binds comes first. Outside metals each face has its own zero, its vacuum level, so a change of binding energy between faces includes that of their potentials, and spectra wouldn't show it as it stands. Members can differ in their site and coverage, and their own records have the known errors."], "members": [{"member": "0", "note": "1s of C in CH3, bonded to 3 H, and to 3 Cu of the surface; its sort is unchecked against measurements", "r²SCAN": 283.6, "RPBE": 283.7, "PBEsol": 283.75}, {"member": "1", "note": "1s of C in CH3, bonded to 3 H, and to 3 Cu of the surface; its sort is unchecked against measurements", "r²SCAN": 283.7, "RPBE": 283.79, "PBEsol": 283.84}], "agreement": {"margin": 0.1, "all methods": {"on_each_member's_sign": {"agree": 2, "disagree": 0}, "on_each_pair's_order": {"agree": 0, "disagree": 0, "too_close_to_tell": 1}}, "RPBE against r²SCAN": {"on_each_member's_sign": {"agree": 2, "disagree": 0}, "on_each_pair's_order": {"agree": 0, "disagree": 0, "too_close_to_tell": 1}, "mean_difference": 0.095, "mean_absolute_difference_as_percent_of_the_mean_size": 0.0, "mean_absolute_difference_in_changes_between_members_as_percent_of_their_mean_size": null}, "PBEsol against r²SCAN": {"on_each_member's_sign": {"agree": 2, "disagree": 0}, "on_each_pair's_order": {"agree": 0, "disagree": 0, "too_close_to_tell": 1}, "mean_difference": 0.145, "mean_absolute_difference_as_percent_of_the_mean_size": 0.1, "mean_absolute_difference_in_changes_between_members_as_percent_of_their_mean_size": null}}}, {"quantity": "shift from the substrate's own line, of a surface atom that the species has changed, in eV", "methods_and_checks": ["Plane-wave PAW DFT in VASP 6.6.1, as the difference of total energies with and without a core hole, corrected on a surface for the hole's periodic images. Each functional takes the same structure, which r²SCAN+rVV10 in our DFT code relaxed, mostly from a learned potential's proposal. Each element's binding energies are tied to one measured line, so the functionals' agreement on their size shows little, and it's their changes between members that test them. The runs have a frozen core, and on our test molecules r²SCAN's 2p shifts of Al, Si, P and S were on average 6 to 7% larger than all-electron PySCF's, by up to 0.6 eV, and some metals' were off by as large a share or more. A small shift whose initial- and final-state parts nearly cancel can be off by a larger one. A member with unlike atoms of an element gives the sort that its note names. Unless the quantity names an element, that atom can be of another element from one member to the next, as the one that binds comes first. Outside metals each face has its own zero, its vacuum level, so a change of binding energy between faces includes that of their potentials, and spectra wouldn't show it as it stands. Members can differ in their site and coverage, and their own records have the known errors."], "members": [{"member": "0", "note": "2p3/2 of surface Cu bonded to 9 Cu, and to C of the species; its sort is unchecked against measurements", "r²SCAN": -0.18, "RPBE": -0.17, "PBEsol": -0.17}, {"member": "1", "note": "2p3/2 of surface Cu bonded to 9 Cu, and to C of the species; its sort is unchecked against measurements", "r²SCAN": -0.2, "RPBE": -0.19, "PBEsol": -0.19}], "agreement": {"margin": 0.1, "all methods": {"on_each_member's_sign": {"agree": 2, "disagree": 0}, "on_each_pair's_order": {"agree": 0, "disagree": 0, "too_close_to_tell": 1}}, "RPBE against r²SCAN": {"on_each_member's_sign": {"agree": 2, "disagree": 0}, "on_each_pair's_order": {"agree": 0, "disagree": 0, "too_close_to_tell": 1}, "mean_difference": 0.01, "mean_absolute_difference_as_percent_of_the_mean_size": 5.3, "mean_absolute_difference_in_changes_between_members_as_percent_of_their_mean_size": null}, "PBEsol against r²SCAN": {"on_each_member's_sign": {"agree": 2, "disagree": 0}, "on_each_pair's_order": {"agree": 0, "disagree": 0, "too_close_to_tell": 1}, "mean_difference": 0.01, "mean_absolute_difference_as_percent_of_the_mean_size": 5.3, "mean_absolute_difference_in_changes_between_members_as_percent_of_their_mean_size": null}}}]}